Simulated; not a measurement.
{"formula": "CaPb(BO3)2", "space_group": "R-3", "property": "Bader charges", "method": {"name": "r²SCAN, with Bader's analysis of the density", "program": "our DFT code", "known_error": "In our tests on over 100 crystals, our DFT code's and VASP's mean charges of an element differed by 0.01 e in the median, and by about 0.3 e at most, in perchlorates, where our DFT code's match a calculation with all the electrons."}, "notes": ["A Bader charge is not an oxidation state: in a salt it's usually smaller, and in an alloy it also counts how the atoms share the space.", "Our own script averages the atoms' charges, and gives any maximum of the density on a bond between two like atoms of a non-metal or metalloid to those atoms.", "The values leave out spin–orbit coupling.", "The remaining notes are on the crystal's structure and ground state.", "The gap in r²SCAN is typically 20 to 30% too narrow, by our tests."], "values": {"mean_charges_e": {"Ca": 1.66, "Pb": 2.25, "B": 2.41, "O": -1.46}, "mean_basin_volumes_Å3": {"Ca": 11.9, "Pb": 13.5, "B": 1.6, "O": 14.7}}, "structure": {"cell": {"a": 4.952, "c": 16.475}, "sites": [["Ca", "3a", 0, 0, 0], ["Pb", "3b", 0, 0, 0.5], ["B", "6c", 0, 0, 0.2418], ["O", "18f", 0.0123, 0.2838, 0.2442]], "relaxed_in": "r²SCAN", "starting_structure": "a calculated one, made by putting other elements into a structure from the Materials Project or the Crystallography Open Database and relaxing it with the learned potential PET-OMat"}, "ground_state": {"method": "r²SCAN", "program": "our DFT code", "energy_above_hull_meV_per_atom": 0, "magnetic_order": "none"}, "run_times": {"this_property": ["Our DFT code, r²SCAN single point with Bader charges (10 atoms, 400 k-points): 18 s on 4 vCPUs (Intel Xeon)."]}}